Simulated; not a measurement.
{"formula": "Zr3Cu4Sn4", "space_group": "Immm", "property": "plasma frequency and Fermi velocity", "method": {"name": "r²SCAN", "program": "The DFT code and BoltzTraP2 26.3.1", "known_error": "In our tests on 28 metals, its plasma frequencies missed the measured ones by 13% in the median and were mostly too high, most of all in the magnets Fe and FeSn, at 1.7 and 2.6 times the measured."}, "notes": ["BoltzTraP2 interpolated the bands from 454 irreducible k-points. The sums over the Fermi surface are at 300 K, without spin–orbit coupling. The plasma frequency is Drude's, unscreened. All electrons are taken to have one mean free path λ, which isn't calculated. Correlations that make electrons heavier are left out."], "structure": {"cell": {"a": 4.273, "b": 6.81, "c": 14.061}, "sites": [["Zr", "2a", 0, 0, 0], ["Zr", "4j", 0.5, 0, 0.374], ["Cu", "8l", 0, 0.3079, 0.3268], ["Sn", "4h", 0, 0.2081, 0.5], ["Sn", "4i", 0, 0, 0.2145]], "relaxed_in": "r²SCAN", "starting_structure": "a calculated one from the Open Quantum Materials Database"}, "values": {"plasma_frequency_eV": 3.1, "rms_fermi_velocity_1e5_m_per_s": 3.72, "resistivity_times_mean_free_path_1e-16_ohm_m2": 20.9, "lowest_plasma_frequency_eV": 2.91, "highest_plasma_frequency_eV": 3.41, "resistivity_times_mean_free_path_along_best_axis_1e-16_ohm_m2": 17.2, "resistivity_times_mean_free_path_along_worst_axis_1e-16_ohm_m2": 25.0}, "ground_state": {"method": "r²SCAN", "program": "dft", "energy_above_hull_meV_per_atom": 63, "magnetic_order": "none"}, "notes_on_the_results": {"notes": ["The plasma frequency is 3.41 eV along b, 2.93 along c and 2.91 along a, with a root mean square of 3.10. On their own k-mesh, these sums have 0.49 states per eV and atom at the Fermi level.", "The resistivity times λ is 17.2 × 10⁻¹⁶ Ω m² along b, 22.1 along c and 25.0 along a, with a harmonic mean of 20.9."]}, "run_times": {"this_property": ["r²SCAN single point with band energies, 5 runs (11 atoms, 240 k-points): from 6 s (bands at 77 k-points) to 43 s (bands at 320 k-points) on 16 vCPUs, summing to 93 s.", "BoltzTraP2, band interpolation and Boltzmann transport, 3 runs (11 atoms, 5 bands): from 3 s (77 irreducible k-points) to 4 s (454 irreducible k-points) on 4 vCPUs (AMD EPYC), summing to 11 s.", "Together these used 26 vCPU-minutes."]}}